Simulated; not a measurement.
{"material": "amorphous Sn₀.₈Al₀.₂O₁.₉ on Si₃Ge", "family": "amorphous insulators on silicon, germanium and other cubic channels", "design": {"channel": "Si3Ge", "host": "Sn", "guest": "Al", "share": 0.2, "nitrogen": 0}, "what": "one cell of amorphous Sn₀.₈Al₀.₂O₁.₉", "formula": "Al8Sn32O76", "method": "Quenched from the melt with the learned potential PET-MAD, which also gave the vibrations, and relaxed with its cell in r²SCAN (our DFT code). The gap with vibrations is from one snapshot, so its difference from the gap at rest is noisy. A gap is at Γ. It passes over one filled level for every 20 anions, and up to as many empty ones that are spread over fewer than ten atoms. The optical permittivity is from r²SCAN in VASP.", "check_against_measurements": {"summary": "This method failed its check, against internal photoemission from one group on 12 channels and photoemission from seven groups on silicon. Between channels, a change in the insulator's conduction edge over the channel's valence edge was 0.68 eV off (root mean square), where 0.5 was allowed and predicting no change gives 0.70. A change of insulator was 0.69 eV off for electrons, against 0.64, and 0.87 for holes, against 0.92. Without silica, both were about twice as far off as predicting no change. Against internal photoemission, the conduction edges of insulators other than silica lay 0.5 eV too low on silicon, on average, and 0.5 eV too high on germanium. Barriers for holes were 0.7 eV too high on average, and Al₂O₃'s and HfO₂'s on silicon 0.9 to 2.3 eV too high. Nine of the alloy channels weren't compared, SiGe among them. The channel's gap, which the barrier for electrons subtracts, is unchecked, as are the density, the permittivity and the bonds.", "properties": {}}, "caveats": ["By our own rule, a cell is partly crystallised if its cations' strongest Bragg peak is over half a perfect crystal's. Glassy ones have 0.15 to 0.4 of it, and some lie between.", "The hybrid's gaps of these glasses can miss those of real films by about 2 eV either way. Silica's is 9.9 eV against a measured 8.9 (Afanas'ev and Stesmans, 2000)."], "quench_ps": 14.7, "partly_crystallised": false, "density_g_cm3": 5.741, "optical_permittivity_zz": 3.808, "gap_ev": {"r2scan": 1.806, "hse06": 2.849, "dielectric_dependent_pbe0": 3.705, "dielectric_dependent_pbe0_with_vibrations": 3.452}, "cations": {"Al": {"anions_around": 4.75, "median_bond_angstrom": 1.852}, "Sn": {"anions_around": 5.625, "median_bond_angstrom": 2.059}}, "largest_force_left_ev_angstrom": 0.012, "structure_from_learned_potential": {"lattice_angstrom": [[11.498, 0.0, 0.0], [0.0, 11.498, 0.0], [0.0, 0.0, 11.498]], "sites_fractional": [["O", 0.3623, 0.8068, 0.7363], ["Al", 0.1306, 0.0396, 0.6397], ["O", 0.4433, 0.9981, 0.8289], ["O", 0.5816, 0.765, 0.2865], ["Sn", 0.2321, 0.5244, 0.5216], ["O", 0.6227, 0.1084, 0.8608], ["Sn", 0.8827, 0.9394, 0.8316], ["O", 0.95, 0.8445, 0.9531], ["Sn", 0.5113, 0.3996, 0.4419], ["O", 0.4094, 0.4786, 0.802], ["O", 0.5842, 0.8265, 0.6693], ["Sn", 0.963, 0.6423, 0.6979], ["O", 0.4698, 0.3501, 0.2741], ["Sn", 0.6236, 0.4342, 0.0082], ["O", 0.1031, 0.646, 0.5841], ["O", 0.0662, 0.0135, 0.7802], ["Sn", 0.4044, 0.97, 0.2147], ["Sn", 0.5734, 0.0936, 0.4418], ["O", 0.8706, 0.1751, 0.4479], ["Sn", 0.3194, 0.226, 0.3009], ["O", 0.2214, 0.927, 0.9384], ["O", 0.4595, 0.1416, 0.2245], ["O", 0.6714, 0.6223, 0.0752], ["O", 0.8696, 0.6001, 0.5467], ["O", 0.7933, 0.2493, 0.1838], ["Sn", 0.7875, 0.3127, 0.5268], ["O", 0.2204, 0.3922, 0.6645], ["O", 0.4252, 0.1972, 0.4526], ["Sn", 0.9154, 0.4607, 0.897], ["O", 0.6779, 0.9565, 0.4699], ["O", 0.098, 0.4544, 0.4331], ["Sn", 0.6086, 0.2463, 0.2119], ["O", 0.7159, 0.4491, 0.6151], ["O", 0.488, 0.3505, 0.6095], ["O", 0.7238, 0.2107, 0.6466], ["O", 0.4657, 0.5813, 0.2697], ["O", 0.9275, 0.9185, 0.4649], ["Sn", 0.9553, 0.5538, 0.3916], ["Sn", 0.6822, 0.703, 0.9224], ["O", 0.1018, 0.7281, 0.7929], ["O", 0.1399, 0.8938, 0.5653], ["Sn", 0.6441, 0.6075, 0.2509], ["Sn", 0.3845, 0.8602, 0.9156], ["O", 0.9011, 0.3148, 0.8028], ["Al", 0.4689, 0.7258, 0.6326], ["Al", 0.4145, 0.7097, 0.341], ["Sn", 0.0848, 0.0329, 0.2064], ["O", 0.0144, 0.4799, 0.2185], ["O", 0.9184, 0.9812, 0.217], ["O", 0.0833, 0.7207, 0.1086], ["O", 0.3061, 0.1553, 0.9941], ["Al", 0.7014, 0.5932, 0.5437], ["O", 0.2569, 0.5684, 0.167], ["O", 0.6405, 0.2742, 0.4201], ["Sn", 0.7616, 0.207, 0.8115], ["Al", 0.3814, 0.4702, 0.2041], ["O", 0.2681, 0.6652, 0.3905], ["O", 0.7729, 0.989, 0.6948], ["O", 0.6503, 0.3427, 0.848], ["O", 0.7995, 0.4276, 0.0201], ["Al", 0.5906, 0.8343, 0.4233], ["Sn", 0.7994, 0.8724, 0.5637], ["O", 0.2798, 0.7183, 0.9587], ["Sn", 0.466, 0.1425, 0.9382], ["Sn", 0.3948, 0.1923, 0.6329], ["O", 0.0666, 0.0809, 0.0453], ["O", 0.5707, 0.6046, 0.6394], ["O", 0.1593, 0.2607, 0.8342], ["O", 0.2049, 0.2314, 0.4265], ["O", 0.6168, 0.5496, 0.8718], ["O", 0.2452, 0.4608, 0.9431], ["O", 0.7129, 0.8643, 0.8786], ["O", 0.5638, 0.2602, 0.0424], ["Sn", 0.1486, 0.4476, 0.1002], ["Sn", 0.1104, 0.7906, 0.9564], ["O", 0.8193, 0.5841, 0.2693], ["O", 0.6607, 0.4265, 0.1901], ["O", 0.347, 0.4417, 0.425], ["O", 0.0606, 0.1704, 0.5971], ["O", 0.6325, 0.5262, 0.4177], ["Sn", 0.8505, 0.4177, 0.1924], ["O", 0.4674, 0.757, 0.4796], ["Sn", 0.1805, 0.7198, 0.2482], ["Al", 0.0533, 0.8473, 0.4326], ["O", 0.4984, 0.7257, 0.9269], ["Sn", 0.3817, 0.581, 0.9403], ["O", 0.3992, 0.2522, 0.8006], ["Sn", 0.6002, 0.9743, 0.7468], ["O", 0.8741, 0.3906, 0.375], ["O", 0.2701, 0.3509, 0.1845], ["O", 0.3295, 0.6336, 0.6194], ["O", 0.8468, 0.6168, 0.8446], ["Sn", 0.0378, 0.2674, 0.4371], ["O", 0.5287, 0.0789, 0.6151], ["O", 0.2718, 0.0824, 0.6666], ["Sn", 0.0558, 0.3173, 0.705], ["O", 0.8976, 0.8049, 0.6945], ["O", 0.0209, 0.1852, 0.2785], ["O", 0.1308, 0.8909, 0.306], ["O", 0.2561, 0.0684, 0.237], ["Sn", 0.8471, 0.1155, 0.2869], ["O", 0.7084, 0.7416, 0.4888], ["O", 0.484, 0.9565, 0.37], ["Al", 0.2864, 0.3689, 0.8151], ["O", 0.4587, 0.4821, 0.0605], ["O", 0.0361, 0.7051, 0.3652], ["Sn", 0.1648, 0.0978, 0.9094], ["O", 0.9536, 0.3594, 0.5716], ["O", 0.8597, 0.0961, 0.8956], ["O", 0.0289, 0.4936, 0.767], ["Sn", 0.2134, 0.7617, 0.6617], ["O", 0.0198, 0.3879, 0.0112], ["O", 0.345, 0.8035, 0.2304], ["Sn", 0.5727, 0.451, 0.7283], ["O", 0.4555, 0.9633, 0.0496], ["O", 0.6699, 0.0952, 0.2865]]}, "structure_after_r2scan": {"lattice_angstrom": [[11.519, -0.05, 0.075], [-0.05, 11.45, -0.067], [0.075, -0.067, 11.473]], "sites_fractional": [["O", 0.3633, 0.8065, 0.7349], ["Al", 0.1278, 0.0372, 0.6412], ["O", 0.4409, 0.9993, 0.8282], ["O", 0.5833, 0.7662, 0.2866], ["Sn", 0.2306, 0.5223, 0.5206], ["O", 0.6207, 0.1097, 0.8598], ["Sn", 0.8811, 0.9398, 0.8339], ["O", 0.9473, 0.8415, 0.9522], ["Sn", 0.5112, 0.4009, 0.4419], ["O", 0.4086, 0.4797, 0.8026], ["O", 0.5853, 0.8251, 0.6717], ["Sn", 0.9618, 0.6424, 0.6992], ["O", 0.4694, 0.3496, 0.2736], ["Sn", 0.6242, 0.4351, 0.0077], ["O", 0.1024, 0.6444, 0.5839], ["O", 0.0612, 0.013, 0.7814], ["Sn", 0.4073, 0.9694, 0.2158], ["Sn", 0.5755, 0.0948, 0.4418], ["O", 0.8714, 0.1761, 0.4444], ["Sn", 0.3217, 0.2256, 0.301], ["O", 0.2219, 0.9276, 0.9294], ["O", 0.4625, 0.1404, 0.2235], ["O", 0.6705, 0.6236, 0.0756], ["O", 0.869, 0.601, 0.5472], ["O", 0.7956, 0.2506, 0.1815], ["Sn", 0.788, 0.3146, 0.5243], ["O", 0.2206, 0.39, 0.6634], ["O", 0.4244, 0.1941, 0.4524], ["Sn", 0.9162, 0.4604, 0.8964], ["O", 0.6795, 0.9581, 0.471], ["O", 0.0977, 0.4523, 0.4305], ["Sn", 0.6103, 0.2465, 0.2118], ["O", 0.7148, 0.4499, 0.6139], ["O", 0.4873, 0.3505, 0.6088], ["O", 0.7244, 0.2101, 0.6425], ["O", 0.4668, 0.5811, 0.2705], ["O", 0.9315, 0.9204, 0.4715], ["Sn", 0.9557, 0.5531, 0.3918], ["Sn", 0.6802, 0.7046, 0.9237], ["O", 0.1006, 0.7284, 0.793], ["O", 0.1422, 0.8913, 0.5674], ["Sn", 0.6459, 0.6086, 0.2517], ["Sn", 0.3843, 0.8595, 0.9141], ["O", 0.9007, 0.3136, 0.8018], ["Al", 0.469, 0.7243, 0.6327], ["Al", 0.4151, 0.7098, 0.3419], ["Sn", 0.0872, 0.0303, 0.2081], ["O", 0.0146, 0.4803, 0.2189], ["O", 0.9206, 0.9782, 0.2215], ["O", 0.0857, 0.7328, 0.1124], ["O", 0.3044, 0.1582, 0.9937], ["Al", 0.7015, 0.5941, 0.5435], ["O", 0.257, 0.5685, 0.1654], ["O", 0.6398, 0.2748, 0.418], ["Sn", 0.7607, 0.2058, 0.8078], ["Al", 0.382, 0.47, 0.2042], ["O", 0.2683, 0.6643, 0.3909], ["O", 0.7718, 0.9906, 0.6968], ["O", 0.6506, 0.3431, 0.846], ["O", 0.7995, 0.4294, 0.0199], ["Al", 0.592, 0.8354, 0.4238], ["Sn", 0.7995, 0.8736, 0.5651], ["O", 0.2768, 0.7183, 0.9569], ["Sn", 0.4642, 0.1449, 0.9375], ["Sn", 0.3919, 0.1915, 0.6316], ["O", 0.0686, 0.0725, 0.0457], ["O", 0.5698, 0.6039, 0.6391], ["O", 0.1576, 0.2605, 0.834], ["O", 0.206, 0.2279, 0.4269], ["O", 0.6176, 0.5504, 0.8714], ["O", 0.2448, 0.4581, 0.9446], ["O", 0.7121, 0.8652, 0.8815], ["O", 0.5653, 0.2603, 0.0428], ["Sn", 0.1491, 0.4439, 0.102], ["Sn", 0.109, 0.7945, 0.9565], ["O", 0.8207, 0.5871, 0.2676], ["O", 0.6607, 0.4269, 0.1905], ["O", 0.3469, 0.4398, 0.4248], ["O", 0.0597, 0.1672, 0.5968], ["O", 0.6324, 0.5276, 0.4171], ["Sn", 0.8498, 0.4204, 0.1916], ["O", 0.468, 0.7575, 0.4805], ["Sn", 0.1828, 0.7209, 0.2499], ["Al", 0.0548, 0.8468, 0.4362], ["O", 0.4969, 0.7256, 0.9293], ["Sn", 0.3792, 0.5808, 0.9435], ["O", 0.3989, 0.2526, 0.7999], ["Sn", 0.5976, 0.9763, 0.7447], ["O", 0.868, 0.3941, 0.375], ["O", 0.2696, 0.3504, 0.1868], ["O", 0.3287, 0.6309, 0.6192], ["O", 0.8469, 0.6147, 0.8441], ["Sn", 0.0399, 0.2639, 0.4376], ["O", 0.5267, 0.0795, 0.6147], ["O", 0.2682, 0.0824, 0.6716], ["Sn", 0.0557, 0.316, 0.7045], ["O", 0.8951, 0.8048, 0.6957], ["O", 0.0242, 0.1867, 0.2753], ["O", 0.1335, 0.8923, 0.3106], ["O", 0.2586, 0.0672, 0.2353], ["Sn", 0.8486, 0.1174, 0.2824], ["O", 0.7089, 0.7424, 0.4887], ["O", 0.4866, 0.9569, 0.3705], ["Al", 0.2858, 0.3683, 0.8141], ["O", 0.4584, 0.4812, 0.0596], ["O", 0.0369, 0.705, 0.3658], ["Sn", 0.165, 0.0979, 0.9076], ["O", 0.9549, 0.3577, 0.5707], ["O", 0.8566, 0.0983, 0.8962], ["O", 0.0305, 0.4936, 0.7664], ["Sn", 0.2142, 0.7595, 0.6623], ["O", 0.0184, 0.3899, 0.0117], ["O", 0.3473, 0.8031, 0.2324], ["Sn", 0.5722, 0.4508, 0.7285], ["O", 0.4522, 0.9627, 0.0487], ["O", 0.6723, 0.0952, 0.2843]]}, "run_times": ["r²SCAN and HSE06 on the channel's crystal in our DFT code (8 atoms): 120 s on 16 vCPUs (Intel Xeon).", "melt, quench and vibrations of the glass with PET-MAD, 6 runs (116 atoms): 1,803 to 2,078 s each on 4 vCPUs (AMD EPYC).", "r²SCAN relaxation of the glass in our DFT code, 6 runs (116 atoms): 131 to 1,586 s each on 16 vCPUs (AMD EPYC, Intel Xeon).", "levels of the glass in our DFT code, once with HSE06 and twice with dielectric-dependent PBE0, 6 runs (116 atoms): 427 to 1,094 s each on 16 vCPUs (AMD EPYC, Intel Xeon).", "melt and quench of the insulator on the channel with PET-MAD, 10 runs (220 atoms): 966 to 1,546 s each on 16 vCPUs (AMD EPYC).", "r²SCAN relaxation of the stack in our DFT code, 10 runs (220 atoms): 226 to 563 s each on 16 vCPUs (AMD EPYC, Intel Xeon)."]}